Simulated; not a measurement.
{"film": "Rh", "face": "Rh(111)", "precursor": "Rh(cod)Cp", "co_reactants": ["O3", "H2"], "abbreviations": {"cod": "1,5-cyclooctadiene, C8H12", "CpH": "cyclopentadiene, C5H6", "Cp": "cyclopentadienyl, C5H5"}, "about": "A calculated cycle of thermal atomic layer deposition (ALD), in growth on one face of the film itself, so it says nothing of nucleation on another material. Its values are calculated, and use a measurement only where they say so. The precursor and the process may never have been tried, and volatility wasn't calculated. * marks an adsorbed species, (g) a gas and (s) a solid. Formulas show which atoms are joined, and no multiple bonds.", "caveat": "In rev-vdW-DF2's tests of this slab with Cl, CO and an adatom, a finer k-mesh than the energies' moved an energy of adsorption by up to 0.01 eV (0.6%), a wider cell (where the site was the same) by 0.04 eV (2.1%), and more held layers by 0.06 eV (3.0%), where the percentages are of those energies' mean size. The clean slab has no moment in rev-vdW-DF2, but r²SCAN+rVV10 has a magnetic state that is 3 meV an atom lower, which isn't used.", "series": ["Thermal ALD on Rh(111) with O3 and then H2, in which the metal's precursor changes", "Thermal ALD on Rh(111) from Rh(cod)Cp, in which the co-reactant changes", "Thermal ALD from Rh(cod)Cp and O3 and then H2, in which the film or its face changes"], "conditions": "Rh(cod)Cp at 10 Pa for 2 s, then O3 at 100 Pa for 10 s, then H2 at 100 Pa for 10 s, each followed by 5 s in vacuum.", "method": {"slab": "The slab was cut from the crystal at rev-vdW-DF2's lattice (a = 3.811 Å), and is 6.6 Å thick, with its lowest 50% of atoms held.", "dft": "Plane-wave PAW DFT in our DFT code. Each adsorbed fragment and each step was calculated alone on a slab about 11 to 14 Å wide. Learned potentials proposed poses and paths, and rev-vdW-DF2 gave the structures and the adsorbates' harmonic vibrations. r²SCAN+rVV10, optB88-vdW and RPBE are single points on those. optB88-vdW is close kin to rev-vdW-DF2, so their agreement shows little. RPBE has no dispersion, and can leave a molecule unbound on those structures, which acts as a false barrier to its landing, so its kinetics means little for bulky precursors. r²SCAN+rVV10 would make this slab a magnet, so for states with a moment it ran without spin, and rev-vdW-DF2's change with spin was added. ", "network": "The steps were listed by rule: the loss of each ligand, the scissions of small fragments, chosen transfers of H and of ligands, and the ways to volatile products. A step outside that list may be faster. A metal complex or silane that any of our cycles doses is taken only in the pose in which it lands, even where a step makes it on the face. Some have a form that is lower by 0.2 to about 2 eV, so such a step can be far too slow. A larger ligand breaks down only by the one or two routes that a rough search with the learned potential PET-MAD found easiest, and takes H in one order. That choice matters: for one Ru precursor, adding other cycles' carbon fragments cut the growth 7 to 600 times, and the precursor's own deposition thousands of times.", "rates": "Harmonic transition-state theory, on the adsorbates' own modes less a saddle's lowest, with those under 50 cm⁻¹ raised to that, and ideal gases with their full entropy. There's no tunnelling, and equivalent paths count once. Diffusion and a molecule's landing in its adsorbed state are assumed to have no barrier. An atom joins or leaves a solid, with no barrier, as a bare adatom. On a flat face a lone one usually lies well above the solid, so the last ligand may leave more easily at a real step or island. A metal atom can also do so with one of the face's O, as at a kink, and in a further run with one halogen. Either can give etching, which may or may not be real. Where DFT's layers of a compound film's own elements, or of Al or Zn, gather into islands, atoms also pass straight between those and the solids, which can speed etching as well as growth, though a step's values are a lone adatom's. Other atoms first have to leave theirs.", "simulation": "Our own mean-field rate equations, with 15 sites a nm² and nothing fitted to measurements, ran from the clean face for up to 100 cycles. Residues can go on building up for thousands, so even a growth that isn't marked as still changing may later fall, or stop. By-products never return, one with a metal, Si or B but no C or H leaves no faster than its vapour pressure in that functional allows (where it isn't also a reactant, and the calculated solids and 100 Pa of O2 can make it up; RPBE's is often many powers of ten above the others', and can give false etching), and the face keeps its structure. In a cycle, residues stay on top and block the face, and a solid that their chemical potentials favour is only noted. The precursor was also run by itself, on the steps that all its cycles on this face share, and once more with its metal's carbides, nitrides, oxides and phosphides free to grow and one atomic layer of the film within reach. Any carbon of its own can also become graphite, with no barrier, in a third such run, and in no other. In those three its own O, and its N except on a nitride, are crowded as its other fragments are. No other solid has a surface of its own, so the model can miss the growth of an oxide that ends a real window. The cycles ended sooner only where they repeated exactly, or were very slow to integrate. Any others are marked as still changing if their deposit varied by over 5% plus 0.005 atoms a nm² in the last 30, unless they swing. A swing's mean can depend on the time steps. Bare foreign adatoms that are under 1e-20 a site name no solid, unless the face also holds islands of them, or bare carbon chains.", "crowding": "A fragment's binding weakens as in DFT's layers of it, or of one with the same two or more atoms other than H, and steeply beyond the densest, which a small cell can make too sharp for a large ligand. Any other, and NH3, is raised by the layer's spreading pressure times its van der Waals footprint, and if it's volatile by at most its binding. Any attraction in DFT's layers is left out, unless single atoms gather into islands. A gas with a calculated vapour pressure counts as volatile above 1e-4 Pa, a sharp switch that can itself start or stop the growth. Only this cycle's own layers lend their curves, so another cycle on this face may crowd the same fragment differently. A molecule that may lie on top of the layer takes almost no room, so one that evaporates slowly can pile up past a layer. A metal complex's saddle is raised as its reactants are, and any other by the mean of its two sides. There are no hydrogen bonds between unlike species, so NH3 and H2O are hindered too much. In 5678 of our rev-vdW-DF2 calculations of a fragment or a saddle in a layer of another, made after this rule was chosen, the mean rise was 0.52 eV, and 0.80 eV by this rule, whose mean error was 0.50 eV (77% of the rises' mean size). 40% of those layers were of O, CO, Cl or F, and 75% on pure metals. A full layer can jam, since a step's products need their whole size in it, which can give a false lack of growth. Growth can be very sensitive to those sizes: making one residue 7% smaller cut one cycle's a hundredfold, and giving fragments that differ only in H their own sizes, in place of one, moved some onsets by over 200 K, in several functionals alike. The model also assumes that H crowds only H, that bare metal atoms crowd only each other, that a co-reactant's own O, N, halogen, Si, B, Al or Zn species crowd only each other (but for O beside a halide or oxide precursor), and that all the rest crowd each other. In DFT's layers those groups do crowd each other. The assumption stands in for a real layer's defects and for reactions on top of it, so the groups' amounts can add up to more than a real face holds. One further run has a single group. Where a layer was calculated in two cells, and its lone fragment binds more strongly in the wider one than in the narrower, that gain counts as part of the crowding here, also for the fragments that take its curve, and so isn't in the printed steps."}, "checks_against_measurements": ["This model missed our pass mark against published processes (70% of each outcome right, and temperatures within 50 K, better than guessing their median and 75% in order). So did an earlier version, whose cases guided its changes. It ran at its own doses, on flat faces, and is fitted to no case, but wasn't built blind to any. Growth counted, self-limited or not, at any temperature that the paper tried, unless one foreign solid stayed favoured. The figures are rev-vdW-DF2's. Its new cases are too few for a pass. Of 6 processes that grew the metal, it grew it in 3, but all of those are just old cases with one more dose. In 6 that grew an oxide or a nitride, it grew no metal, but nothing else either. For 7 precursors, its temperatures of decomposition were a mean 219 K from the published ones (42% of the absolute temperature; +162 K with its sign), or 120 K (23%; +40 K) if their carbon can become graphite, against 85 K for guessing their median. Many of the published ones are only upper bounds, and one is disputed. On the old cases, which are no test of the changes, it grew the metal in 19 of the 24 that did (RPBE in 4, and rev-vdW-DF2 in 2 if every adsorbate crowds every other), and wrongly in 3 of the 11 that didn't. It was off by 78 K (16%; +58 K) in 18 lowest reported temperatures of growth, against 47 K for guessing, and by 267 K (50%; +255 K) in 8 of decomposition, or 126 K (24%; +37 K) with graphite, against 86 K. Temperatures outside 50 to 650 °C count as those ends, and without graphite 9 of the 15 precursors didn't decompose below 650 °C. Most of the processes that grew the metal burn the ligands of Ru, Rh or Ir, and none confirms the model's growth from a chloride, or of a silicide or an aluminide.", "Against the tabulated enthalpies of 26 whole reactions of 12 precursors (halides, carbonyls and RuO₄), for each molecule of precursor, the mean absolute error was 1.57 eV (47% of the mean size) in rev-vdW-DF2, 1.59 (47%) in r²SCAN+rVV10, 1.94 (57%) in optB88-vdW and 1.76 (52%) in RPBE. Every one was too far uphill in every method, so the methods' spread doesn't show this error. VASP repeated three of them in all but RPBE, and was a further 0.05 to 0.36 eV uphill (2% to 13% of the error). In rev-vdW-DF2, 93 differences between them of over 0.3 eV (5.1 on average) were 15% off, and 95% had the right sign. So rev-vdW-DF2 missed our pass mark (0.5 eV and 15%). For 3 that burn two precursors' ligands, the mean absolute error was 5.53 eV (8.9% of the mean size) in rev-vdW-DF2, 4.46 (7.1%) in r²SCAN+rVV10, 5.67 (9.1%) in optB88-vdW and 4.88 (7.8%) in RPBE. So rev-vdW-DF2 missed our pass mark (the same).", "Against 15 barriers of small molecules on Ru, Rh, Ir and NiAl, derived from measurements (three are those of functionals that match molecular beams, one of them RPBE), the mean absolute error was 0.41 eV (46% of the mean size) in rev-vdW-DF2, 0.50 (55%) in r²SCAN+rVV10, 0.35 (39%) in optB88-vdW and 0.16 (18%) in RPBE. On average rev-vdW-DF2 put the 7 from the gas 0.56 eV (77%) too low, the 5 splittings on the surface 0.29 eV (31%) too low and the 3 recombinations 0.28 eV (22%) too high. In rev-vdW-DF2, 29 differences between them of over 0.2 eV (0.87 on average) were 58% off, and 86% had the right sign. So rev-vdW-DF2 missed our pass mark (0.2 eV and 25%, with differences under 50% off and 85% right in sign). RPBE met it. Trends between faces are barely tested. No measured case had a halogen, a precursor or a large ligand, or was on Mo or a silicide.", "Against 9 binding energies of H, O and small molecules on Ru, Rh and Ir, derived from measurements, the mean absolute error was 0.33 eV (29% of the mean size) in rev-vdW-DF2, 0.49 (43%) in r²SCAN+rVV10, 0.33 (29%) in optB88-vdW and 0.29 (25%) in RPBE. In rev-vdW-DF2, all of them were too strong. RPBE's error is mostly that of NH₃ and two alkanes, which it binds too weakly or not at all. In rev-vdW-DF2, 7 differences between them of over 0.2 eV (0.61 on average) were 25% off, and 100% had the right sign. So rev-vdW-DF2 missed our pass mark (0.2 eV and 25%, with differences under 50% off and 85% right in sign). Trends between faces are barely tested. No measured case had a halogen, a precursor or a large ligand, or was on Mo or a compound."], "this_network": {"fragments": 104, "steps": {"with a saddle": 180, "with an estimated top": 8, "dropped, since a fragment of theirs falls apart by itself": 1, "left out for want of a value": 1}, "layers": 13, "left_out": ["CH2* + O* → CH* + OH*"]}, "how_steps_are_given": "Each functional's list is the reaction energy and the barrier (electronic, in eV), and log10 of the rate constant per second at 200, 300 and 400 °C. All are for the bare face, and count from reactants that lie apart, so crowding changes them. A rate is the constant times each reactant's coverage, and a landing's is for one site at its dose's pressure. The bonds and the prefactor are rev-vdW-DF2's, and the prefactor goes with the electronic barrier at 300 °C. The lists of fastest steps rank only scissions, chosen transfers and desorption, and not additions or most other reverse steps, which may be faster.", "cycle": {"simulation": "rev-vdW-DF2's at 300 °C", "outcome": "self-limited growth", "its last cycle's balance for each Rh atom, to two figures, without traces but with side reactions, which an endless supply of gas can make huge": "Rh(cod)Cp(g) + 1.2e+07 O3(g) + 4.6 H2(g) → Rh(s) + 13 CO2(g) + 1.7e+07 O2(g) + 13 H2O(g)", "route": "One closed route along that cycle's net flows, for one unit of Rh. Others run beside it, so its net reaction needn't be the balance. On balance this route takes up no H2.", "net": {"reaction": "Rh(cod)Cp(g) + 69/2 O3(g) → Rh(s) + 13 CO2(g) + 69/2 O2(g) + 17/2 H2O(g)", "electronic energy, and free energy at 200, 300 and 400 °C with each gas at 1 bar, in eV": {"rev-vdW-DF2": [-117.1, -130.92, -133.93, -136.86], "r²SCAN+rVV10": [-133.36, -147.18, -150.19, -153.12], "optB88-vdW": [-118.93, -132.75, -135.75, -138.69], "RPBE": [-122.1, -135.92, -138.93, -141.86]}, "agreement": "The functionals agree on the sign at 300 °C, where they differ by up to 16.26 eV, or 12% of its mean size.", "by_other_methods": {"about": "Enthalpy at 298 K, partly from measurement. The gases and the solid's free atoms are in each method, in Gaussians, with rev-vdW-DF2's vibrations. The atoms condense by their elements' measured enthalpies of sublimation (CRC Handbook, 2000), and a compound forms from its elements in rev-vdW-DF2. It has no spin–orbit coupling, whose lowering of a heavy atom would put deposition further downhill. No rate or simulation uses it. Against the tabulated enthalpies of 12 reductions of gaseous halides and oxides by H₂, the mean absolute error was 0.46 eV (20% of the mean size) in ωB97M-V, 0.55 (23%) in ωB97M(2) and 0.35 (15%) in CCSD(T). So ωB97M-V missed our pass mark (0.5 eV and 15%). On the 26 reactions by which the slabs' methods were checked, the mean absolute error was 0.72 eV (21% of the mean size) in ωB97M-V, 0.85 (25%) in ωB97M(2) and 0.32 (9.4%) in CCSD(T). On the 3 that burn ligands, the mean absolute error was 1.68 eV (2.7% of the mean size) in ωB97M-V, 1.68 (2.7%) in ωB97M(2) and 0.32 (2.1%) in CCSD(T) (on the 1 that gave a value). No scored case had Rh or Ir.", "enthalpy_at_25_°C_eV": {"CCSD(T)": -129.92, "ωB97M-V": -140.55, "ωB97M(2)": -138.78}}}, "doses": [{"dose": "Rh(cod)Cp", "sum": "Rh(cod)Cp(g) → Rh(s) + CCHCHCHC* + 2 CCHCHC* + 5 H2(g)", "steps": [{"step": "Rh(cod)Cp(g) → Rh(cod)(Cp)*", "rev-vdW-DF2": [-1.54, 0.0, 3.7, 3.6, 3.6], "r²SCAN+rVV10": [-1.93, 0.0, 3.7, 3.6, 3.6], "optB88-vdW": [-1.51, 0.0, 3.7, 3.6, 3.6], "RPBE": [0.18, 0.18, -3.3, -2.9, -2.5]}, {"step": "Rh(cod)(Cp)* → Rh(cyclo[CCHCHCHCH])(cod)* + H*", "rev-vdW-DF2": [-1.94, 0.51, 8.7, 9.4, 10.0], "r²SCAN+rVV10": [-2.09, 0.53, 8.5, 9.3, 9.8], "optB88-vdW": [-1.91, 0.46, 9.2, 9.8, 10.3], "RPBE": [-1.05, 0.65, 7.2, 8.2, 8.9], "bonds_at_the_saddle": "C–H 1.43 Å", "log10_prefactor": 13.9}, {"step": "Rh(cyclo[CCHCHCHCH])(cod)* → Rh(cod)* + cyclo[CCHCHCHCH]*", "rev-vdW-DF2": [0.57, 0.72, 5.7, 7.0, 7.9], "r²SCAN+rVV10": [0.56, 0.74, 5.5, 6.8, 7.8], "optB88-vdW": [0.55, 0.67, 6.2, 7.4, 8.3], "RPBE": [0.36, 0.54, 7.6, 8.6, 9.2], "bonds_at_the_saddle": "Rh–C 3.29 Å", "log10_prefactor": 13.3}, {"step": "Rh(cod)* → Rh(cyclo[CH2CH2CHCHCH2CHCHCH])* + H*", "rev-vdW-DF2": [0.12, 0.98, 3.3, 4.9, 6.0], "r²SCAN+rVV10": [0.09, 0.9, 4.1, 5.5, 6.6], "optB88-vdW": [0.18, 1.06, 2.4, 4.2, 5.4], "RPBE": [0.2, 1.36, -0.8, 1.5, 3.2], "bonds_at_the_saddle": "C–H 1.18 Å", "log10_prefactor": 13.5}, {"step": "Rh(cyclo[CH2CH2CHCHCH2CHCHCH])* → Rh* + cyclo[CH2CH2CHCHCH2CHCHCH]*", "note": "Its top is the highest of several saddles.", "rev-vdW-DF2": [0.19, 1.14, 1.4, 3.3, 4.5], "r²SCAN+rVV10": [-0.02, 1.01, 2.8, 4.4, 5.5], "optB88-vdW": [0.3, 1.21, 0.6, 2.6, 4.0], "RPBE": [1.02, 1.96, -7.3, -4.0, -1.6], "bonds_at_the_saddle": "Rh–C 2.02 Å", "log10_prefactor": 13.3}, {"step": "cyclo[CH2CH2CHCHCH2CHCHCH]* → cyclo[CH2CHCHCHCH2CHCHCH]* + H*", "rev-vdW-DF2": [-0.43, 0.4, 9.9, 10.5, 10.9], "r²SCAN+rVV10": [-0.5, 0.38, 10.1, 10.6, 11.0], "optB88-vdW": [-0.34, 0.5, 8.9, 9.6, 10.2], "RPBE": [-0.25, 0.55, 8.4, 9.2, 9.8], "bonds_at_the_saddle": "C–H 1.48 Å", "log10_prefactor": 14.0}, {"step": "cyclo[CH2CHCHCHCH2CHCHCH]* → cyclo[CCHCH2CHCHCHCH2CH]* + H*", "rev-vdW-DF2": [0.06, 0.55, 8.6, 9.4, 10.0], "r²SCAN+rVV10": [0.03, 0.55, 8.5, 9.3, 9.9], "optB88-vdW": [0.13, 0.62, 7.8, 8.7, 9.4], "RPBE": [0.11, 0.61, 7.9, 8.8, 9.5], "bonds_at_the_saddle": "C–H 1.62 Å", "log10_prefactor": 14.2}, {"step": "cyclo[CCHCH2CHCHCHCH2CH]* → cyclo[CCCH2CHCHCHCH2CH]* + H*", "rev-vdW-DF2": [-0.12, 0.45, 9.4, 10.1, 10.5], "r²SCAN+rVV10": [-0.14, 0.46, 9.3, 10.0, 10.4], "optB88-vdW": [-0.06, 0.51, 8.8, 9.5, 10.1], "RPBE": [-0.08, 0.5, 8.9, 9.6, 10.1], "bonds_at_the_saddle": "C–H 1.57 Å", "log10_prefactor": 14.0}, {"step": "cyclo[CCCH2CHCHCHCH2CH]* → cyclo[CCCH2CHCHCCH2CH]* + H*", "rev-vdW-DF2": [-0.08, 0.58, 8.2, 9.0, 9.6], "r²SCAN+rVV10": [-0.11, 0.59, 8.0, 8.9, 9.5], "optB88-vdW": [0.08, 0.73, 6.6, 7.7, 8.5], "RPBE": [0.13, 0.79, 6.0, 7.2, 8.1], "bonds_at_the_saddle": "C–H 1.52 Å", "log10_prefactor": 14.1}, {"step": "cyclo[CCCH2CHCHCCH2CH]* → cyclo[CCCH2CHCHCCHCH]* + H*", "rev-vdW-DF2": [-0.29, 0.53, 9.0, 9.7, 10.3], "r²SCAN+rVV10": [-0.36, 0.49, 9.4, 10.1, 10.6], "optB88-vdW": [-0.18, 0.66, 7.6, 8.6, 9.3], "RPBE": [-0.19, 0.64, 7.9, 8.8, 9.5], "bonds_at_the_saddle": "C–H 1.49 Å", "log10_prefactor": 14.4}, {"step": "cyclo[CCCH2CHCHCCHCH]* → cyclo[CCCHCHCCHCHCH]* + H*", "rev-vdW-DF2": [-0.32, 0.69, 7.0, 8.1, 8.8], "r²SCAN+rVV10": [-0.42, 0.64, 7.4, 8.4, 9.2], "optB88-vdW": [-0.28, 0.76, 6.1, 7.4, 8.3], "RPBE": [-0.28, 0.75, 6.2, 7.5, 8.3], "bonds_at_the_saddle": "C–H 1.48 Å", "log10_prefactor": 14.1}, {"step": "cyclo[CCCHCHCCHCHCH]* → CCHCHCHCCHCHC*", "rev-vdW-DF2": [-0.56, 0.98, 3.1, 4.8, 6.1], "r²SCAN+rVV10": [-0.74, 0.96, 3.2, 4.9, 6.2], "optB88-vdW": [-0.52, 1.02, 2.5, 4.4, 5.7], "RPBE": [-0.53, 1.0, 2.8, 4.6, 5.9], "bonds_at_the_saddle": "C–C 1.95 Å", "log10_prefactor": 13.4}, {"step": "CCHCHCHCCHCHC* → CHCHCHC* + CCHCHC*", "rev-vdW-DF2": [0.26, 1.37, -0.4, 2.1, 3.9], "r²SCAN+rVV10": [0.2, 1.45, -1.3, 1.3, 3.2], "optB88-vdW": [0.35, 1.34, -0.1, 2.3, 4.1], "RPBE": [0.24, 1.23, 1.1, 3.3, 4.9], "bonds_at_the_saddle": "C–C 1.98 Å", "log10_prefactor": 14.1}, {"step": "cyclo[CCHCHCHCH]* → CHCHCHCHC*", "rev-vdW-DF2": [-0.57, 0.85, 4.3, 5.8, 6.9], "r²SCAN+rVV10": [-0.67, 0.87, 4.1, 5.6, 6.7], "optB88-vdW": [-0.51, 0.9, 3.8, 5.4, 6.5], "RPBE": [-0.5, 0.89, 3.9, 5.4, 6.6], "bonds_at_the_saddle": "C–C 1.98 Å", "log10_prefactor": 13.3}, {"step": "CHCHCHCHC* → CCHCHCHC* + H*", "rev-vdW-DF2": [-0.23, 0.39, 10.6, 11.1, 11.6], "r²SCAN+rVV10": [-0.3, 0.35, 11.0, 11.5, 11.9], "optB88-vdW": [-0.21, 0.42, 10.2, 10.8, 11.3], "RPBE": [-0.27, 0.37, 10.8, 11.3, 11.7], "bonds_at_the_saddle": "C–H 1.50 Å", "log10_prefactor": 14.5}, {"step": "CHCHCHC* → CCHCHC* + H*", "rev-vdW-DF2": [-0.25, 0.33, 10.8, 11.2, 11.5], "r²SCAN+rVV10": [-0.31, 0.3, 11.0, 11.4, 11.7], "optB88-vdW": [-0.21, 0.38, 10.2, 10.7, 11.1], "RPBE": [-0.23, 0.36, 10.4, 10.9, 11.3], "bonds_at_the_saddle": "C–H 1.57 Å", "log10_prefactor": 14.1}, {"step": "2 H* → H2*, with no saddle by assumption", "times": "5", "note": "Many starts of H2* fell apart as they relaxed on the learned potential PET-MAD, so the simulation lets it split and rejoin with no saddle, beside any path that has one. DFT didn't test that.", "reaction_energy_eV": {"rev-vdW-DF2": 0.57, "r²SCAN+rVV10": 0.62, "optB88-vdW": 0.53, "RPBE": 0.53}}, {"step": "H2* → H2(g)", "times": "5", "rev-vdW-DF2": [9.4, 10.2, 10.7], "r²SCAN+rVV10": [0.65, 0.65, 7.4, 8.6, 9.3], "optB88-vdW": [0.39, 0.39, 10.3, 10.9, 11.3], "RPBE": [0.22, 0.22, 12.0, 12.3, 12.6], "log10_prefactor": 14.3}, {"step": "Rh* → Rh(s)", "reaction_energy_eV": {"rev-vdW-DF2": -1.55, "r²SCAN+rVV10": -1.62, "optB88-vdW": -1.47, "RPBE": -1.36}}]}, {"dose": "O3", "sum": "CCHCHCHC* + 2 CCHCHC* + 69/2 O3(g) → 13 CO2(g) + 69/2 O2(g) + 7/2 H2O(g) + 5 O*", "steps": [{"step": "O3(g) → O2* + O*", "times": "69/2", "note": "No minimum was found for O3*, whose pieces stand for it.", "rev-vdW-DF2": [-5.22, 0.0, 5.1, 5.0, 5.0], "r²SCAN+rVV10": [-5.83, 0.0, 5.1, 5.0, 5.0], "optB88-vdW": [-5.32, 0.0, 5.1, 5.0, 5.0], "RPBE": [-4.15, 0.0, 5.1, 5.0, 5.0]}, {"step": "CCHCHCHC* + O* → CCHCHCHCO*", "rev-vdW-DF2": [0.28, 1.66, -4.6, -1.5, 0.6], "r²SCAN+rVV10": [0.32, 1.81, -6.2, -2.8, -0.5], "optB88-vdW": [0.32, 1.68, -4.8, -1.7, 0.5], "RPBE": [0.29, 1.7, -5.0, -1.9, 0.4], "bonds_at_the_saddle": "C–O 1.89 Å", "log10_prefactor": 13.1}, {"step": "CCHCHCHCO* → CHCHCHC* + CO*", "rev-vdW-DF2": [-0.66, 0.7, 6.7, 8.0, 8.8], "r²SCAN+rVV10": [-0.68, 0.77, 6.0, 7.3, 8.3], "optB88-vdW": [-0.6, 0.71, 6.6, 7.9, 8.8], "RPBE": [-0.77, 0.53, 8.6, 9.5, 10.1], "bonds_at_the_saddle": "C–C 1.82 Å", "log10_prefactor": 14.1}, {"step": "CHCHCHC* → CCHCHC* + H*", "values": "as above"}, {"step": "CCHCHC* + O* → CCHCHCO*", "times": "3", "rev-vdW-DF2": [0.0, 1.73, -4.7, -1.5, 0.8], "r²SCAN+rVV10": [0.07, 1.94, -6.9, -3.3, -0.8], "optB88-vdW": [-0.02, 1.65, -3.8, -0.8, 1.4], "RPBE": [-0.1, 1.61, -3.4, -0.4, 1.7], "bonds_at_the_saddle": "C–O 1.89 Å", "log10_prefactor": 13.8}, {"step": "CCHCHCO* → CHCHC* + CO*", "times": "3", "rev-vdW-DF2": [-0.43, 0.87, 4.9, 6.5, 7.6], "r²SCAN+rVV10": [0.92, 4.3, 6.0, 7.2], "optB88-vdW": [-0.42, 0.87, 4.9, 6.5, 7.6], "RPBE": [-0.56, 0.68, 6.9, 8.1, 9.0], "bonds_at_the_saddle": "C–C 1.80 Å", "log10_prefactor": 14.1}, {"step": "CHCHC* → CCHC* + H*", "times": "3", "rev-vdW-DF2": [0.23, 0.75, 6.4, 7.6, 8.4], "r²SCAN+rVV10": [0.19, 0.75, 6.4, 7.6, 8.4], "optB88-vdW": [0.32, 0.84, 5.5, 6.8, 7.8], "RPBE": [0.29, 0.81, 5.8, 7.1, 8.0], "bonds_at_the_saddle": "C–H 1.63 Å", "log10_prefactor": 14.2}, {"step": "CCHC* → CHC* + C*", "times": "3", "rev-vdW-DF2": [-0.02, 1.13, 2.1, 4.2, 5.6], "r²SCAN+rVV10": [-0.18, 1.13, 2.2, 4.2, 5.6], "optB88-vdW": [0.04, 1.13, 2.2, 4.2, 5.6], "RPBE": [0.07, 1.18, 1.6, 3.7, 5.2], "bonds_at_the_saddle": "C–C 2.15 Å", "log10_prefactor": 14.1}, {"step": "CHC* + O* → CHCO*", "times": "3", "rev-vdW-DF2": [-0.22, 1.61, -4.2, -1.2, 0.9], "r²SCAN+rVV10": [-0.03, 1.78, -6.0, -2.7, -0.3], "optB88-vdW": [-0.32, 1.57, -3.7, -0.8, 1.3], "RPBE": [-0.56, 1.57, -3.8, -0.9, 1.2], "bonds_at_the_saddle": "C–O 1.90 Å", "log10_prefactor": 13.0}, {"step": "CHCO* → CO* + CH*", "times": "3", "rev-vdW-DF2": [-1.19, 0.24, 11.0, 11.4, 11.7], "r²SCAN+rVV10": [-1.33, 0.2, 11.4, 11.8, 12.0], "optB88-vdW": [-1.13, 0.32, 10.1, 10.7, 11.0], "RPBE": [-1.11, 0.31, 10.2, 10.8, 11.1], "bonds_at_the_saddle": "C–C 1.59 Å", "log10_prefactor": 13.5}, {"step": "O2* → O2(g)", "times": "69/2", "rev-vdW-DF2": [1.7, 1.7, -1.0, 2.1, 4.2], "r²SCAN+rVV10": [1.71, 1.71, -1.1, 2.0, 4.1], "optB88-vdW": [1.73, 1.73, -1.3, 1.8, 3.9], "RPBE": [0.92, 0.92, 7.3, 8.9, 10.0], "log10_prefactor": 17.0}, {"step": "CH* + O* → HCO*", "times": "3", "rev-vdW-DF2": [0.4, 1.68, -4.6, -1.5, 0.7], "r²SCAN+rVV10": [0.52, 1.84, -6.3, -2.9, -0.4], "optB88-vdW": [0.36, 1.69, -4.6, -1.5, 0.7], "RPBE": [0.28, 1.66, -4.4, -1.3, 0.9], "bonds_at_the_saddle": "C–O 1.81 Å", "log10_prefactor": 13.3}, {"step": "HCO* → CO* + H*", "times": "3", "rev-vdW-DF2": [-1.08, 0.34, 10.3, 10.8, 11.2], "r²SCAN+rVV10": [-1.15, 0.31, 10.7, 11.2, 11.5], "optB88-vdW": [-1.01, 0.39, 9.8, 10.4, 10.9], "RPBE": [-1.15, 0.35, 10.2, 10.8, 11.2], "bonds_at_the_saddle": "C–H 1.19 Å", "log10_prefactor": 13.9}, {"step": "C* + O* → CO*", "times": "3", "rev-vdW-DF2": [-0.96, 1.84, -6.1, -2.7, -0.3], "r²SCAN+rVV10": [-0.79, 2.03, -8.2, -4.4, -1.8], "optB88-vdW": [-1.0, 1.84, -6.1, -2.7, -0.3], "RPBE": [-1.24, 1.8, -5.7, -2.4, 0.0], "bonds_at_the_saddle": "C–O 1.86 Å", "log10_prefactor": 13.5}, {"step": "CO* + O* → CO2*", "times": "13", "rev-vdW-DF2": [0.95, 1.43, -2.1, 0.6, 2.5], "r²SCAN+rVV10": [1.12, 1.54, -3.2, -0.3, 1.7], "optB88-vdW": [0.86, 1.39, -1.6, 1.0, 2.9], "RPBE": [0.38, 1.36, -1.2, 1.3, 3.1], "bonds_at_the_saddle": "O–C 1.78 Å", "log10_prefactor": 13.2}, {"step": "CO2* → CO2(g)", "times": "13", "rev-vdW-DF2": [0.17, 0.17, 12.3, 12.4, 12.5], "r²SCAN+rVV10": [0.27, 0.27, 11.3, 11.6, 11.8], "optB88-vdW": [0.23, 0.23, 11.7, 11.9, 12.1], "RPBE": [-0.11, 0.0, 13.0, 13.1, 13.1], "log10_prefactor": 14.0}, {"step": "H* + O* → OH*", "times": "7/2", "rev-vdW-DF2": [0.29, 1.29, 0.6, 2.9, 4.5], "r²SCAN+rVV10": [0.29, 1.4, -0.6, 1.9, 3.7], "optB88-vdW": [0.25, 1.3, 0.4, 2.8, 4.4], "RPBE": [0.3, 1.27, 0.8, 3.1, 4.7], "bonds_at_the_saddle": "O–H 1.36 Å", "log10_prefactor": 14.2}, {"step": "OH* + H* → H2O*", "times": "7/2", "rev-vdW-DF2": [0.03, 0.95, 4.0, 5.8, 7.0], "r²SCAN+rVV10": [0.17, 1.14, 2.0, 4.1, 5.5], "optB88-vdW": [-0.01, 0.94, 4.1, 5.8, 7.0], "RPBE": [-0.24, 0.77, 5.9, 7.3, 8.3], "bonds_at_the_saddle": "O–H 1.53 Å", "log10_prefactor": 14.1}, {"step": "H2O* → H2O(g)", "times": "7/2", "rev-vdW-DF2": [0.5, 0.5, 10.1, 10.8, 11.3], "r²SCAN+rVV10": [0.64, 0.64, 8.6, 9.6, 10.2], "optB88-vdW": [0.51, 0.51, 10.0, 10.7, 11.2], "RPBE": [0.08, 0.08, 13.0, 13.1, 13.1], "log10_prefactor": 15.2}]}, {"dose": "H2", "sum": "5 H2(g) + 5 O* → 5 H2O(g)", "steps": [{"step": "H2(g) → H2*", "times": "5", "rev-vdW-DF2": [0.0, 5.8, 5.7, 5.7], "r²SCAN+rVV10": [-0.65, 0.0, 5.8, 5.7, 5.7], "optB88-vdW": [-0.39, 0.0, 5.8, 5.7, 5.7], "RPBE": [-0.22, 0.0, 5.8, 5.7, 5.7]}, {"step": "H2* → 2 H*", "times": "5", "rev-vdW-DF2": [-0.57, 0.02, 13.0, 13.1, 13.1], "r²SCAN+rVV10": [-0.62, 0.01, 13.0, 13.1, 13.1], "optB88-vdW": [-0.53, 0.04, 13.0, 13.1, 13.1], "RPBE": [-0.53, 0.03, 13.0, 13.1, 13.1], "bonds_at_the_saddle": "H–H 1.17 Å", "log10_prefactor": 13.3}, {"step": "H* + O* → OH*", "times": "10", "values": "as above"}, {"step": "2 OH* → H2O* + O*", "times": "5", "rev-vdW-DF2": [-0.26, 0.11, 12.1, 12.2, 12.2], "r²SCAN+rVV10": [-0.11, 0.26, 10.5, 10.9, 11.1], "optB88-vdW": [-0.26, 0.11, 12.1, 12.2, 12.2], "RPBE": [-0.53, 0.0, 13.0, 13.1, 13.1], "bonds_at_the_saddle": "O–H 1.32 Å, H–O 1.14 Å", "log10_prefactor": 13.2}, {"step": "H2O* → H2O(g)", "times": "5", "values": "as above"}]}]}, "competing_reactions": {"fastest_steps_of_each_reactant_and_ligand": {"Rh(cod)(Cp)*": [{"step": "Rh(cod)(Cp)* → Rh(cyclo[CCHCHCHCH])(cod)* + H*", "values": "as above"}, {"step": "Rh(cod)(Cp)* → Rh(cod)* + (Cp)*", "note": "Its top isn't a converged saddle, but is held where a learned potential's was.", "rev-vdW-DF2": [-2.05, 7.8, 8.6, 9.2], "r²SCAN+rVV10": [-2.19, 0.5, 7.6, 8.4, 9.0], "optB88-vdW": [-2.1, 0.4, 8.7, 9.3, 9.8], "RPBE": [-1.43, 0.6, 6.5, 7.5, 8.2], "log10_prefactor": 12.8}, {"step": "Rh(cod)(Cp)* → Rh(cyclo[CH2CH2CHCHCH2CHCHCH])(Cp)* + H*", "rev-vdW-DF2": [-1.56, 0.83, 5.7, 7.0, 8.0], "r²SCAN+rVV10": [-1.82, 0.88, 5.2, 6.6, 7.6], "optB88-vdW": [-1.47, 0.77, 6.3, 7.5, 8.4], "RPBE": [-0.27, 0.9, 5.0, 6.4, 7.5], "bonds_at_the_saddle": "C–H 1.56 Å", "log10_prefactor": 14.3}, {"step": "Rh(cod)(Cp)* → Rh(cod)Cp(g)", "rev-vdW-DF2": [1.54, 1.54, 1.6, 4.4, 6.3], "r²SCAN+rVV10": [1.93, 1.93, -2.5, 1.0, 3.5], "optB88-vdW": [1.51, 1.51, 2.0, 4.8, 6.6], "RPBE": [-0.18, 0.0, 13.0, 13.1, 13.1], "log10_prefactor": 18.0}], "H2*": [{"step": "H2* → 2 H*", "values": "as above"}, {"step": "H2* → H2(g)", "values": "as above"}], "cod*": [{"step": "cod* → cyclo[CH2CH2CHCHCH2CHCHCH]* + H*", "rev-vdW-DF2": [-0.63, 0.23, 11.5, 11.7, 11.9], "r²SCAN+rVV10": [-0.7, 0.22, 11.5, 11.7, 11.9], "optB88-vdW": [-0.54, 0.31, 10.6, 11.0, 11.3], "RPBE": [-0.46, 0.35, 10.1, 10.6, 11.0], "bonds_at_the_saddle": "C–H 1.33 Å", "log10_prefactor": 13.7}, {"step": "cod* + O* → cyclo[CH2CH2CHCHCH2CHCHCH]* + OH*", "rev-vdW-DF2": [-0.34, 1.02, 3.6, 5.3, 6.5], "r²SCAN+rVV10": [-0.41, 1.09, 2.9, 4.7, 6.0], "optB88-vdW": [-0.29, 1.12, 2.6, 4.4, 5.8], "RPBE": [-0.16, 1.18, 1.9, 3.9, 5.3], "bonds_at_the_saddle": "C–H 1.42 Å, H–O 1.44 Å", "log10_prefactor": 14.3}, {"step": "cod* → cod(g)", "rev-vdW-DF2": [2.06, 2.06, -3.5, 0.4, 3.1], "r²SCAN+rVV10": [2.57, 2.57, -9.0, -4.1, -0.8], "optB88-vdW": [1.95, 1.95, -2.3, 1.3, 3.9], "RPBE": [-0.06, 0.0, 13.0, 13.1, 13.1], "log10_prefactor": 18.5}], "(Cp)*": [{"step": "(Cp)* → cyclo[CCHCHCHCH]* + H*", "rev-vdW-DF2": [0.69, 1.13, 2.8, 4.7, 6.0], "r²SCAN+rVV10": [0.66, 1.16, 2.6, 4.5, 5.9], "optB88-vdW": [0.74, 1.19, 2.3, 4.2, 5.6], "RPBE": [0.74, 1.19, 2.3, 4.2, 5.6], "bonds_at_the_saddle": "C–H 1.71 Å", "log10_prefactor": 14.7}, {"step": "(Cp)* → CHCHCHCHCH*", "rev-vdW-DF2": [0.36, 1.14, 1.6, 3.6, 5.0], "r²SCAN+rVV10": [0.31, 1.17, 1.3, 3.3, 4.8], "optB88-vdW": [0.44, 1.2, 0.9, 3.0, 4.5], "RPBE": [1.23, 0.6, 2.8, 4.3], "bonds_at_the_saddle": "C–C 1.99 Å", "log10_prefactor": 13.6}, {"step": "(Cp)* + O* → cyclo[CCHCHCHCH]* + OH*", "rev-vdW-DF2": [0.98, 1.73, -3.6, -0.7, 1.5], "r²SCAN+rVV10": [0.95, 1.82, -4.6, -1.4, 0.8], "optB88-vdW": [1.0, 1.76, -4.0, -0.9, 1.2], "RPBE": [1.04, 1.77, -4.0, -1.0, 1.2], "bonds_at_the_saddle": "C–H 1.57 Å, H–O 1.13 Å", "log10_prefactor": 14.6}]}, "the_precursor_alone": {"about": "One dose and purge of the precursor on the clean face at 400 °C, in rev-vdW-DF2's simulation.", "gases_given_off_less_taken_up_per_nm2": {"H2(g)": 7.0, "Rh(cod)Cp(g)": -1.3}, "left_on_each_nm2": {"CCHCHC*": 4.2, "C*": 0.19}, "one_of_its_routes": "Rh(cod)Cp(g) → Rh(s) + 13/4 CCHCHC* + 21/4 H2(g)", "steps": [{"step": "Rh(cod)Cp(g) → Rh(cod)(Cp)*", "values": "as above"}, {"step": "Rh(cod)(Cp)* → Rh(cyclo[CCHCHCHCH])(cod)* + H*", "values": "as above"}, {"step": "Rh(cyclo[CCHCHCHCH])(cod)* → Rh(cod)* + cyclo[CCHCHCHCH]*", "values": "as above"}, {"step": "Rh(cod)* → Rh(cyclo[CH2CH2CHCHCH2CHCHCH])* + H*", "values": "as above"}, {"step": "Rh(cyclo[CH2CH2CHCHCH2CHCHCH])* → Rh* + cyclo[CH2CH2CHCHCH2CHCHCH]*", "values": "as above"}, {"step": "cyclo[CH2CH2CHCHCH2CHCHCH]* → cyclo[CH2CHCHCHCH2CHCHCH]* + H*", "values": "as above"}, {"step": "cyclo[CH2CHCHCHCH2CHCHCH]* → cyclo[CCHCH2CHCHCHCH2CH]* + H*", "values": "as above"}, {"step": "cyclo[CCHCH2CHCHCHCH2CH]* → cyclo[CCCH2CHCHCHCH2CH]* + H*", "values": "as above"}, {"step": "cyclo[CCCH2CHCHCHCH2CH]* → cyclo[CCCH2CHCHCCH2CH]* + H*", "values": "as above"}, {"step": "cyclo[CCCH2CHCHCCH2CH]* → cyclo[CCCH2CHCHCCHCH]* + H*", "values": "as above"}, {"step": "cyclo[CCCH2CHCHCCHCH]* → cyclo[CCCHCHCCHCHCH]* + H*", "values": "as above"}, {"step": "cyclo[CCCHCHCCHCHCH]* → CCHCHCHCCHCHC*", "values": "as above"}, {"step": "cyclo[CCHCHCHCH]* → CHCHCHCHC*", "values": "as above"}, {"step": "CHCHCHCHC* → CCHCHCHC* + H*", "values": "as above"}, {"step": "CCHCHCHC* → CHCHCHC* + C*", "times": "3/4", "rev-vdW-DF2": [0.58, 1.68, -4.7, -1.6, 0.5], "r²SCAN+rVV10": [0.44, 1.68, -4.7, -1.7, 0.5], "optB88-vdW": [0.71, 1.69, -4.8, -1.8, 0.4], "RPBE": [0.76, 1.72, -5.2, -2.0, 0.2], "bonds_at_the_saddle": "C–C 2.31 Å", "log10_prefactor": 13.1}, {"step": "Rh* → Rh(s)", "values": "as above"}, {"step": "CCHCHCHCCHCHC* → CHCHCHC* + CCHCHC*", "times": "5/4", "values": "as above"}, {"step": "CHCHCHC* → CCHCHC* + H*", "times": "2", "values": "as above"}, {"step": "C* + H* → CH*", "times": "1/2", "rev-vdW-DF2": [-0.28, 0.74, 5.5, 6.9, 7.8], "r²SCAN+rVV10": [-0.17, 0.82, 4.7, 6.2, 7.3], "optB88-vdW": [-0.35, 0.74, 5.5, 6.9, 7.9], "RPBE": [-0.37, 0.73, 5.6, 7.0, 8.0], "bonds_at_the_saddle": "C–H 1.61 Å", "log10_prefactor": 13.4}, {"step": "CH* + C* → CHC*", "times": "1/4", "rev-vdW-DF2": [0.45, 1.33, -1.1, 1.3, 3.1], "r²SCAN+rVV10": [0.57, 1.42, -2.1, 0.5, 2.4], "optB88-vdW": [0.45, 1.31, -1.0, 1.5, 3.2], "RPBE": [0.42, 1.3, -0.8, 1.6, 3.3], "bonds_at_the_saddle": "C–C 2.29 Å", "log10_prefactor": 13.0}, {"step": "CHC* + CH* → CHCHC*", "times": "1/4", "rev-vdW-DF2": [0.07, 1.21, 0.1, 2.3, 3.9], "r²SCAN+rVV10": [0.16, 1.35, -1.4, 1.2, 2.9], "optB88-vdW": [0.0, 1.17, 0.5, 2.7, 4.2], "RPBE": [0.01, 1.19, 0.3, 2.5, 4.1], "bonds_at_the_saddle": "C–C 2.00 Å", "log10_prefactor": 13.0}, {"step": "CCHCHCHC* + CHCHC* → CCHCHCHCCHCHC*", "times": "1/4", "rev-vdW-DF2": [-0.22, 1.1, 1.2, 3.2, 4.7], "r²SCAN+rVV10": [-0.16, 1.21, -0.1, 2.2, 3.8], "optB88-vdW": [-0.2, 1.08, 1.4, 3.4, 4.8], "RPBE": [-0.06, 1.16, 0.5, 2.7, 4.2], "bonds_at_the_saddle": "C–C 2.01 Å", "log10_prefactor": 12.9}, {"step": "2 H* → H2*, with no saddle by assumption", "times": "21/4", "values": "as above"}, {"step": "H2* → H2(g)", "times": "21/4", "values": "as above"}]}, "by_thermodynamics": {"about": "Each reactant's most favourable overall reaction by itself or with the film, whatever its rate, among the calculated solids and this network's gases, by rev-vdW-DF2's free energy at 300 °C.", "Rh(cod)Cp": {"reaction": "Rh(cod)Cp(g) → Rh(s) + 35/4 C(s) + 17/4 CH4(g)", "electronic energy, and free energy at 200, 300 and 400 °C with each gas at 1 bar, in eV": {"rev-vdW-DF2": [-5.31, -7.59, -8.02, -8.43], "r²SCAN+rVV10": [-5.47, -7.75, -8.17, -8.58], "optB88-vdW": [-5.5, -7.78, -8.2, -8.61], "RPBE": [-4.63, -6.91, -7.34, -7.74]}, "agreement": "The functionals agree on the sign at 300 °C, where they differ by up to 0.86 eV, or 11% of its mean size."}, "O3": {"reaction": "3/2 Rh(s) + O3(g) → 3/2 RhO2(s)", "electronic energy, and free energy at 200, 300 and 400 °C with each gas at 1 bar, in eV": {"rev-vdW-DF2": [-5.55, -4.43, -4.21, -3.99], "r²SCAN+rVV10": [-6.35, -5.22, -5.01, -4.79], "optB88-vdW": [-5.94, -4.82, -4.6, -4.38], "RPBE": [-4.22, -3.1, -2.88, -2.67]}, "agreement": "The functionals agree on the sign at 300 °C, where they differ by up to 2.13 eV, or 51% of its mean size."}, "H2": "none"}, "decomposition_in_the_gas": {"method": "Single points in Gaussian bases in our DFT code, on PBE0-D3(BJ) structures, for the single steps that a search with the learned potential OrbMol-v2 found likeliest. Saddles have transition-state theory's rates, and bonds that break without one a ceiling, from rejoining at every collision. The rates are for 10 Pa of the vapour in 100 Pa of N2, and are forward ones alone, so less is lost where the products rejoin. Surfaces, chains and routes of several steps aren't counted, and can be far faster. Against 5 measured rates of silanes' and aluminium alkyls' eliminations at high pressure, the rates were off by a mean factor of 18.1 in ωB97M-V, 19.8 in PBE0-D3(BJ) and 86.0 in r²SCAN-D4. As free-energy barriers, in ωB97M-V, 8 differences between them of over 0.2 eV (0.68 on average) were 29% off, and 100% had the right sign. So ωB97M-V missed our pass mark (tenfold, with differences under 50% off and 85% right in sign). No transition metal's rate was checked, nor the slowing at low pressure. These rates aren't in the simulation.", "Rh(cod)Cp": {"fastest_at_400_°C": "Rh(cod)Cp → RhCp + cod", "doubts": ["A cyclic diene can pass its hydrogens to the metal and on to another ligand, or lose them as H2, in several steps, which the total lacks.", "Some of these results are doubtful; see the notes after them."], "log10 of a ceiling on the calculated channels' forward rate per second at 200, 300 and 400 °C": {"ωB97M-V": [-16.3, -9.9, -5.5], "PBE0-D3(BJ)": [-18.6, -11.9, -7.1], "r²SCAN-D4": [-21.1, -14.0, -8.9], "ωB97M(2)": [-23.5, -15.9, -10.6], "CCSD(T)": [-22.4, -15.0, -9.7]}, "notes_on_the_results": {"doubts": ["The fastest channel, Rh(cod)Cp → RhCp + cod, needs a change of spin, so its real rate may be lower by many powers of ten.", "ωB97M-V's energy of Rh(cod)Cp → RhCp + cod is 55 kJ/mol below CCSD(T)'s 396 (both electronic), so the main value is unsure."]}}, "O3": {"fastest_at_400_°C": "O3 → O2 + O", "log10 of a ceiling on the calculated channels' forward rate per second at 200, 300 and 400 °C": {"ωB97M-V": [0.5, 1.8, 2.7], "PBE0-D3(BJ)": [0.5, 1.8, 2.7], "r²SCAN-D4": [-1.4, 0.2, 1.4], "ωB97M(2)": [0.3, 1.6, 2.5], "CCSD(T)": [-1.6, 0.1, 1.3]}}, "H2": {"fastest_at_400_°C": "H2 → 2 H", "log10 of a ceiling on the calculated channels' forward rate per second at 200, 300 and 400 °C": {"ωB97M-V": [-39.8, -31.6, -25.8], "PBE0-D3(BJ)": [-38.0, -30.1, -24.5], "r²SCAN-D4": [-39.4, -31.3, -25.6], "ωB97M(2)": [-39.8, -31.6, -25.8], "CCSD(T)": [-40.2, -31.9, -26.1]}}}}, "simulated_growth": {"about": "Simulated every 25 °C. Growth is the metal's atoms a nm² in the last cycle, and counts from 0.15. It's unlimited, as in chemical vapour deposition, if it's over 30 or if a dose of the precursor by itself still deposits over a quarter as much after 200 to 1,900 s of it, on the shared steps, which lack any traps or routes that this cycle's add. That deposit may then still be changing, by tenfold or more. What one reactant deposits otherwise is named at about that share, and etching is a net loss of the metal. Such rates assume an endless supply of gas. Self-limited growth needn't be saturated, since the cycle may clear the residues that stop a reactant by itself. A window is where growth is self-limited, the metal's share of the deposit is within 9 at.% of the film's, the precursor doesn't go on depositing with its residues, and no foreign solid is named. One is named only if it's favoured at the end of every dose (in unlimited growth, of the precursor's), among the elements and the incomplete set of compounds, nearly all binary, that were calculated. The face also has to hold over one atom a nm² of each of its foreign elements, even if only in whole ligands, so a solid may be favoured within a window too. Of several, the one that gains most for each of its atoms is named, though another may be more stable. Where the cycles swing, and no solid passes that test in all of them, one that passes it in over half of them is named. Wherever growth passed those tests as self-limited, up to five cycles were also run with the precursor's dose 100 times as long, and likewise with that of any co-reactant with Al or Zn. The precursor's part of a deposit is its metal, and that co-reactant's is all the rest. Unless that part was then under 4.5 atoms a nm², or under 7.5 times the usual growth, whole runs followed with the dose 10 and 100 times as long, and one that swings gives its mean. A rise from one length to the next is steep if each usual dose's length adds over 0.15 atoms a nm², and over a quarter of the usual growth. Growth doesn't count as self-limited where that part passes 45 atoms a nm² (80 for the precursor on a metal, with a co-reactant of Si or B, or with one of Al or Zn where the precursor alone deposits under 0.15) with or after a steep rise, even if it then levels off. Where the hundredfold dose gave under 45, but over 13.5 and over 22.5 times the usual growth, a dose 1,000 times as long was run too, which counts only if its own rise is steep. All those runs start from the clean face, which a longer dose can poison sooner, so a rise can be missed. The amounts are given up to 400 °C, and not for the further runs. All four functionals put every checked deposition from a halide, a carbonyl or RuO4 too far uphill, by about half of its enthalpy's mean size, so a lack of growth, or etching, may be false even where they agree.", "doubt": "The precursor's carbon has no sink in the model's main runs, so any that stays shuts the face, and limits the growth by assumption. A lack of deposition by the precursor alone, or a window's upper end, is therefore no sign that it's stable. In the other limit, if its carbon can also become graphite with no barrier, which may be too easy, the precursor alone first goes on depositing at 375 °C in rev-vdW-DF2. Only bare C atoms and chains become graphite, so any other fragments can jam the face, and delay that by over 100 K. At 150 °C in rev-vdW-DF2; 150 °C in optB88-vdW the cycles don't settle, but swing, and their mean is given. Such swings need the model's uniform layer, and may not be real.", "rev-vdW-DF2": {"outcomes": {"50 to 150 °C": "no growth of Rh", "175 to 650 °C": "self-limited growth"}, "°C": [100, 150, 200, 250, 300, 350, 400], "Rh in a cycle": [0, 0.14, 1.1, 1.4, 1.4, 1.4, 1.3], "Rh from the precursor alone, with no sink for its carbon": [0, 0, 0, 0, 0, 0, 0], "Rh from the precursor alone, if its residues can form solids, and its carbon graphite, with no barrier": [0, 0, 0, 0, 0, 0, 1.6], "where_the_layer_swings_from_cycle_to_cycle_so_that_the_last_ones'_mean_is_given": "150 °C", "C left in broken ligands by its first dose": [8.2, 8.2, 9.7, 18, 18, 18, 17], "at_150_°C_where_the_cycles_give_no_growth": {"left_on_each_nm2": {"CCHC*": 4.2, "CCHCHCHCCHCHC*": 0.25, "CCHCHC*": 0.16, "O*": 0.14}}}, "r²SCAN+rVV10": {"outcomes": {"50 °C": "no growth of Rh, with solid Rh2O3 favoured", "75 to 150 °C": "no growth of Rh", "175 to 650 °C": "self-limited growth"}, "°C": [100, 150, 200, 250, 300, 350, 400], "Rh in a cycle": [0.0058, 0, 1.1, 1.4, 1.4, 1.4, 1.4], "Rh from the precursor alone, with no sink for its carbon": [0, 0, 0, 0, 0, 0, 0], "Rh from the precursor alone, if its residues can form solids, and its carbon graphite, with no barrier": [0, 0, 0, 0, 0, 0, 0.73], "C left in broken ligands by its first dose": [8.3, 8.7, 10, 18, 18, 18, 18], "at_150_°C_where_the_cycles_give_no_growth": {"left_on_each_nm2": {"CCHC*": 2.2, "H*": 1.5, "CHCHC*": 1.2, "CCHCHCHCCHCHC*": 1.1}, "most_limiting_step": "None was confirmed. Making H2* → H2(g) ten times faster both ways raises the growth a few cycles later from 9e-06 to 7.1e-05, the most of 55 tried that pile up no residue, but that gain fades. Over the last 20 of 200 more cycles the mean growth is about 0 with that haste, and about 0 without. No other step was followed so long."}}, "optB88-vdW": {"outcomes": {"50 to 125 °C": "no growth of Rh", "150 to 650 °C": "self-limited growth"}, "°C": [100, 150, 200, 250, 300, 350, 400], "Rh in a cycle": [0.011, 0.57, 1.1, 1.4, 1.4, 1.4, 1.4], "Rh from the precursor alone, with no sink for its carbon": [0, 0, 0.023, 0, 0, 0, 0], "Rh from the precursor alone, if its residues can form solids, and its carbon graphite, with no barrier": [0, 0, 0.023, 0, 0, 0.0087, 0.7], "where_the_layer_swings_from_cycle_to_cycle_so_that_the_last_ones'_mean_is_given": "150 °C", "C left in broken ligands by its first dose": [8.4, 8.6, 9.2, 18, 18, 18, 18], "at_125_°C_where_the_cycles_give_no_growth": {"left_on_each_nm2": {"CCHC*": 2.9, "O*": 2.6, "CHCHC*": 0.94, "CCHCHCHCCHCHC*": 0.68}, "most_limiting_step": "CCHC* → CHC* + C*, in the dose and purge of O3. Its barrier on the bare face is 1.13 eV. Made ten times faster both ways, it raises the growth a few cycles later from 0.041 to 0.14, the most of 46 tried that pile up no residue. Over the last 20 of 200 more cycles the mean growth is 0.12 with that haste, and 0.041 without."}}, "RPBE": {"outcomes": {"50 to 425 °C": "no growth of Rh", "450 to 650 °C": "etching"}, "°C": [100, 150, 200, 250, 300, 350, 400], "Rh in a cycle": [0, 0, 0, 0, 0, -0.027, -0.13], "Rh from the precursor alone, with no sink for its carbon": [0, 0, 0, 0, 0, 0, 0], "Rh from the precursor alone, if its residues can form solids, and its carbon graphite, with no barrier": [0, 0, 0, 0, 0, 0, 0], "C left in broken ligands by its first dose": [0, 0, 0, 0, 0, 0, 0], "at_400_°C_where_the_cycles_give_no_growth": {"left_on_each_nm2": {}}}, "rev-vdW-DF2, if every adsorbate crowds every other": {"50 to 250 °C": "no growth of Rh, with solid RhO2 favoured", "275 °C": "no growth of Rh, with solid C favoured", "300 °C": "self-limited growth, with solid C favoured", "325 to 650 °C": "self-limited growth"}}, "one_simulated_cycle": {"about": "Cycle 3 of rev-vdW-DF2's simulation at 300 °C, on each nm². Only the largest amounts are given.", "doses": [{"dose": "Rh(cod)Cp", "gases_given_off_less_taken_up": {"H2(g)": 6.9, "Rh(cod)Cp(g)": -1.4, "CpH(g)": 0.014}, "left_after_its_purge": {"CCHCHC*": 2.8, "CCHCHCHC*": 1.4}}, {"dose": "O3", "gases_given_off_less_taken_up": {"O2(g)": 24000000, "O3(g)": -16000000, "CO2(g)": 18, "H2O(g)": 4.2, "H2(g)": 0.67}, "left_after_its_purge": {"O*": 14}}, {"dose": "H2", "gases_given_off_less_taken_up": {"H2(g)": -14, "H2O(g)": 14}, "left_after_its_purge": {}}]}, "simulated_window_up_to_400_°C": {"rev-vdW-DF2": "175 to 400 °C", "r²SCAN+rVV10": "175 to 400 °C", "optB88-vdW": "150 to 400 °C", "RPBE": "none", "agreement": "The functionals disagree on whether there is one.", "rev-vdW-DF2, if every adsorbate crowds every other": "325 to 400 °C", "rev-vdW-DF2, if the steps whose tops weren't found have no barrier": "175 to 400 °C", "what the precursor's own deposition leaves of each window if its carbon can also become graphite with no barrier": {"rev-vdW-DF2": "175 to 350 °C", "r²SCAN+rVV10": "175 to 375 °C", "optB88-vdW": "150 to 375 °C"}, "caveat": "Within rev-vdW-DF2's window, a long dose of the precursor by itself favours solid C. It might go on decomposing on that solid, which the model can't show, so a real window may end far lower.", "solids_within_a_cycle": "At 300 °C rev-vdW-DF2 favours solid C after Rh(cod)Cp, by 0.87 eV an atom; and RhO2 after O3, by 1.18 eV an atom. The model keeps such atoms on top, for another dose to remove, so a real film may be less pure, or that solid."}}